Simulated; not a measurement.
{"formula": "NdIr2B2", "space_group": "Fddd", "property": "phonon-limited electrical resistivity", "method": {"name": "An attempt at harmonic phonons and their coupling to the electrons by linear response in r²SCAN, without spin–orbit coupling", "program": "our DFT code", "known_error": "In our tests, several metals that have been made had an imaginary phonon in PBEsol, and of the 48 that didn't, three had one in r²SCAN."}, "notes": ["The remaining notes are on the crystal's structure and ground state.", "Nd is calculated as trivalent, with its 4f electrons held in the core, so their moment and levels are left out. Its PAW file is pslibrary's, regenerated with an added f projector that was set by agreement with VASP.", "The ground state's values with spin–orbit coupling are our DFT code's without it, plus the changes that VASP finds in r²SCAN, since our DFT code can't add it with our PAW files that hold 4f electrons in the core."], "caution": "The crystal's structure or ground state is in some doubt; see the notes after the results.", "structure": {"origin_choice": 2, "cell": {"a": 6.052, "b": 9.384, "c": 10.576}, "sites": [["Nd", "8a", 0.125, 0.125, 0.125], ["Ir", "16g", 0.125, 0.125, 0.4948], ["B", "16f", 0.125, 0.4461, 0.125]], "relaxed_in": "r²SCAN", "starting_structure": "a calculated one from the Materials Project"}, "values": {"resistivity_300K_microohm_cm": null}, "ground_state": {"method": "r²SCAN", "program": "our DFT code", "energy_above_hull_meV_per_atom": 0, "magnetic_order_without_4f_moments": "none"}, "notes_on_the_results": {"notes": ["No value is given. Its phonons are real at the calculated wavevectors but come out imaginary between them, as they do in a crystal that is nearly unstable, or on a mesh that is too coarse. One such is 2.5i meV, which may be a real instability or the interpolation's fault. There were 3 runs, in which the phonons' mesh, the k-points and the Fermi surface's mesh stood for supercells of the following widths. At 11, 33 and 89 Å, some phonons came out imaginary between the calculated wavevectors. At 17, 33 and 100 Å, a calculated phonon was imaginary, at 1.4i meV. At 19, 37 and 93 Å, some phonons came out imaginary between the calculated wavevectors. No larger mesh was tried, by our limits on a calculation's memory and time. Spin–orbit coupling is left out, which may matter with Ir.", "The remaining notes are on the crystal's structure and ground state.", "Learned potentials relaxed some other structures of this formula and put them higher, and DFT didn't calculate them, so one may still be lower."]}, "run_times": {"this_property": ["Our DFT code, r²SCAN single point, 2 runs (10 atoms): 4 s (4×4×4 k-mesh) and 27 s (576 k-points) on 4 vCPUs.", "Our DFT code, r²SCAN relaxation (10 atoms, 256 k-points, 2 steps): 9 s on 16 vCPUs (AMD EPYC).", "Our DFT code, r²SCAN DFPT electron–phonon coupling with its ground state, Boltzmann resistivity and Eliashberg equations, completed despite an imaginary phonon, 3 runs (10 atoms): from 10 min (6×6×6 k-mesh, 2×2×2 q-mesh, 16×16×16 fine k- and q-mesh) to 39 min (256 k-points, 32-point q-mesh, 4,000-point fine k- and q-mesh) on 60 vCPUs (AMD EPYC), summing to 60 min.", "Together these used 60 vCPU-hours."]}}